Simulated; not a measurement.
{"formula": "Ti2Fe2RhIrGa2", "space_group": "P-4m2", "property": "altermagnetism and spin splitting", "method": {"name": "r²SCAN", "program": "dft", "known_error": "Its classing of a given order agreed with a second analysis for all 137 antiferromagnets in our tests, so it is as sure as the calculated order and structure."}, "notes": ["The values leave out spin–orbit coupling.", "The remaining notes are on the crystal's structure and ground state.", "r²SCAN puts the magnetic metals Cr, Fe and Co too low in energy beside many of their compounds, so one that has been made can seem unstable, most of all where that element is among its competing phases."], "caution": "The crystal's structure or ground state is in some doubt; see the notes after the results.", "values": {"is_altermagnet": false, "largest_spin_moment_within_a_sphere_μB": 0.8}, "structure": {"cell": {"a": 4.205, "c": 5.947}, "sites": [["Ti", "2g", 0, 0.5, 0.2492], ["Fe", "1a", 0, 0, 0], ["Fe", "1c", 0.5, 0.5, 0.5], ["Rh", "1b", 0.5, 0.5, 0], ["Ir", "1d", 0, 0, 0.5], ["Ga", "2g", 0, 0.5, 0.7525]], "relaxed_in": "r²SCAN", "starting_structure": "a calculated one from the Open Quantum Materials Database"}, "ground_state": {"method": "r²SCAN", "program": "dft", "energy_above_hull_meV_per_atom": 50, "magnetic_order": "antiferromagnetic"}, "notes_on_the_results": {"notes": ["In the calculated order, spins are opposed in half of the Fe2–Fe2 pairs at 4.21 Å and in all at 5.95 Å. An element's sites are numbered as they come in the structure. The real crystal's pattern can be another.", "It isn't an altermagnet, since a translation takes one spin's atoms to the other's, which makes the two spins' bands the same at every k-point. None of the orders that were searched is one.", "The remaining notes are on the crystal's structure and ground state.", "Only some starts reach its moments, and DFT often gives such a metal moments that the real one lacks, so this one's may not be real."]}}